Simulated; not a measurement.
{"formula": "CeZn2Ga2", "space_group": "I4/mmm", "property": "relaxed structure and formation energy", "method": {"name": "r²SCAN", "program": "dft", "known_error": "On alloys and other crystals with few anions or none in our tests, it missed measured formation enthalpies by 0.05 eV per atom and volumes by 1.5% on average. Its competing phases and elements may have used any of our builds. Put on one zero, their energies agreed within 0.13 meV per atom in nine of ten, but about one magnetic run in fifty ended in another state."}, "notes": ["A learned potential took the relaxation's first steps, and DFT finished it. No distortion of lower symmetry was looked for, except any that an order of spins or orbitals brings, so the crystal may be unstable against one.", "The hull is built from a list of measured and predicted phases of these elements, in the same method. Most of those were relaxed by a learned potential and then loosely by DFT, which in a few left the potential's cell as it was.", "The states at the Fermi level are averaged over about 0.1 eV.", "The formation energy is relative to fcc Ce, hcp Zn and α-Ga.", "r²SCAN leaves the 4f electron of trivalent Ce at the Fermi level, which can make an insulator a metal. A partly filled 4f shell has several states in r²SCAN, and a calculation can end in one that is up to 0.1 eV per atom above the lowest.", "r²SCAN can give a metal moments that are too large, or that the real one lacks, and can choose the wrong order.", "The moment on Ce is the spin alone, without the orbital moment, which opposes the spin and is usually larger."], "values": {"formation_energy_eV_per_atom": -0.506, "energy_above_hull_meV_per_atom": 43, "cohesive_energy_eV_per_atom": 3.02, "band_gap_eV": 0.0, "states_at_fermi_level_per_eV_per_atom": 0.42, "unenhanced_sommerfeld_coefficient_mJ_per_K2_per_mol_of_atoms": 1.0, "density_g_per_cm3": 7.17, "volume_Å3_per_atom": 19.01, "magnetic_order": "antiferromagnetic", "kind_of_order_is_decided_in_this_method": true, "net_moment_μB_per_formula_unit": 0.0, "dimensions_of_bonding": 3, "is_polar": false, "nearest_neighbours_Å": {"Zn–Zn": 2.42, "Zn–Ga": 2.55, "Ce–Zn": 3.25}, "neighbours": {"Ce": "8 Zn at 3.25 Å and 8 Ga at 3.37 Å", "Zn": "1 Zn at 2.42 Å, 4 Ga at 2.55 Å and 4 Ce at 3.25 Å", "Ga": "4 Zn at 2.55 Å, 4 Ga at 3.02 Å and 4 Ce at 3.37 Å [distorted cuboctahedron]"}, "lowest_mixture_of_other_formulas": [{"formula": "Ce2Zn3Ga5", "space_group": "Ibam", "share_of_atoms": 0.5, "formation_energy_eV_per_atom": -0.54, "structure_is_from": "Alexandria"}, {"formula": "Ce2Zn5Ga3", "space_group": "Ibam", "share_of_atoms": 0.5, "formation_energy_eV_per_atom": -0.5, "structure_is_by_analogy": true}], "energy_above_that_mixture_meV_per_atom": 15}, "structure": {"cell": {"a": 4.27, "c": 10.423}, "sites": [["Ce", "2a", 0, 0, 0], ["Zn", "4e", 0, 0, 0.3841], ["Ga", "4d", 0, 0.5, 0.25]], "relaxed_in": "r²SCAN", "before_relaxation": {"source": "a calculated one from the Open Quantum Materials Database", "space_group": "I4/mmm", "cell": {"a": 4.272, "c": 10.755}, "sites": [["Ce", "2a", 0, 0, 0], ["Zn", "4e", 0, 0, 0.3859], ["Ga", "4d", 0, 0.5, 0.25]]}}, "notes_on_the_results": {"notes": ["The crystal lies 43 meV per atom above another structure of this formula, one built by analogy with a form of SmZn₂Ga₂, in space group I4/mmm too but with its atoms arranged differently. That structure has a formation energy of −0.548 eV per atom and 19.0 Å³ per atom, and is listed with 5 atoms in its primitive cell. On its own mesh of k-points, that structure's gap is zero in r²SCAN."]}, "run_times": {"relaxation_and_ground_state": ["The learned potential PET-MAD, first guess at the structure, which DFT may not use (5 atoms): 9 s on 4 vCPUs (Intel Xeon).", "r²SCAN single point, 8 runs (spin-polarised): from 23 s (5 atoms, 128 k-points) to 78 s (5 atoms, 1,024 k-points) on 4 vCPUs (Intel Xeon), summing to 6.2 min.", "r²SCAN single point, 3 runs (spin-polarised): from 32 s (10 atoms, 256 k-points, light settings) to 84 s (20 atoms, 128 k-points, light settings) on 16 vCPUs (Intel Xeon), summing to 2.9 min.", "r²SCAN relaxation (5 atoms, 400 k-points, spin-polarised, 6 steps): 80 s on 4 vCPUs (Intel Xeon).", "r²SCAN relaxation, 3 runs (spin-polarised, 4 steps): from 45 s (5 atoms, 972 k-points) to 2.1 min (10 atoms, 512 k-points) on 16 vCPUs, summing to 3.6 min.", "r²SCAN single point (5 atoms, 400 k-points, light settings): 7 s on 4 vCPUs (Intel Xeon).", "r²SCAN single point with band energies (10 atoms, 512 k-points, bands at 250 k-points, spin-polarised): 1.7 min on 16 vCPUs (Intel Xeon).", "Together these used 2.7 vCPU-hours."]}}